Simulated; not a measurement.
{"formula": "BaSc4O6", "space_group": "Cmcm", "property": "optical response and colour of a metal", "method": {"name": "r²SCAN", "program": "dft", "known_error": "In our tests on 21 metals, its reflectance near 633 nm missed the measured one by 4 percentage points in the median, but by 19 to 28 in copper, TiN and AuAl₂, and in an earlier test by 38 in VN."}, "notes": ["The spectrum is that of independent particles, without local fields or spin–orbit coupling. The free electrons' damping isn't calculated, but taken as 0.1 eV. The transitions between bands are smeared by 0.1 eV, and their lifetimes, which would smooth peaks and dips, are left out.", "A reflectance is a flat surface's at normal incidence, and the colour is that of its mirror reflection in daylight. They and ε are means over polarisations. The film is free-standing and has that mean ε, and the sunlight is AM1.5G. The sphere is far smaller than the wavelength, and a value for a range is a mean over photon energy. The dip is the lowest clear local minimum from 390 to 750 nm, and its place is only rough.", "The lowest plasmon is taken as the first energy at which ε₁ rises through zero with an ε₂ under 2, or under 5 if that zero is sharp. The strongest peak of energy loss can lie far higher."], "values": {"unscreened_plasma_energy_of_free_electrons_eV": 2.71, "least_unscreened_plasma_energy_over_polarisations_eV": 1.56, "polarisation_of_plasmon_and_onset": "along a", "lowest_plasmon_eV": 2.18, "interband_onset_eV": null, "width_of_clear_window_above_plasmon_eV": 2.99, "reflectance_percent": {"450 nm": 5, "550 nm": 12, "633 nm": 26, "650 nm": 30}, "permittivity_at_633_nm": {"ε1": -0.22, "ε2": 1.8}, "dip_in_reflectance": {"wavelength_nm": 470, "reflectance_percent": 4}, "interband_ε2": {"0.5 eV": 16, "0.75 eV": 10, "1 eV": 12, "1.25 eV": 6.6, "1.5 eV": 3.4, "2 eV": 1.8, "3 eV": 0.53, "5 eV": 0.87}, "plasmonic_quality_−ε1/ε2_at_633_nm": 0.12, "colour_CIELAB": {"L*": 44, "a*": 18, "b*": 32, "C*": 36}, "sunlight_absorbed_by_an_opaque_piece_percent": 59, "daylight_through_a_10_nm_film_percent": 85, "width_of_hyperbolic_range_eV": 0.22, "absorption_of_a_small_sphere_in_water_um2_per_um3": {"400 to 700 nm": 17, "700 to 1350 nm": 30}, "mean_interband_ε2_from_800_to_2500_nm": 8.9}, "structure": {"cell": {"a": 3.21, "b": 10.545, "c": 16.389}, "sites": [["Ba", "4c", 0, 0.1551, 0.25], ["Sc", "8f", 0, 0.099, 0.6296], ["Sc", "8f", 0, 0.3634, 0.5409], ["O", "4a", 0, 0, 0], ["O", "4c", 0, 0.851, 0.25], ["O", "8f", 0, 0.2716, 0.0829], ["O", "8f", 0, 0.4709, 0.6457]], "relaxed_in": "r²SCAN", "starting_structure": "a calculated one from the Alexandria database"}, "ground_state": {"method": "r²SCAN", "program": "dft", "energy_above_hull_meV_per_atom": 139, "magnetic_order": "none"}, "notes_on_the_results": {"notes": ["The free electrons' plasma energy is 2.71 eV (3.6 along a, 2.6 along b and 1.6 along c). The plasmon is given for light polarised along a, where the crystal conducts best. With the transitions between bands, the lowest plasmon lies at 2.18 eV, where that polarisation's ε₁ rises through zero and ε₂, with the free electrons' part, is 0.96. By axis, the lowest plasmons are: 2.18 eV along a, 1.96 eV along b and none under 8 eV (a zero at 0.43 eV is too damped) along c.", "For light polarised along a, the ε₂ of the transitions between bands is already over 1 at 0.3 eV, the lowest energy that is looked at, so no onset is given. But it falls under 1 higher up. Counting only energies below 5 eV, it stays there longest from 2.03 eV, and that stretch ends at 5.17 eV. It stays under 1 from the plasmon up to 5.17 eV, which is a clear window of 2.99 eV.", "At 633 nm, by axis, ε is −0.94 + 1.2i along a, −0.02 + 1.7i along b and 0.31 + 2.6i along c. Depending on the polarisation, it reflects 40% along a, 19% along b and 20% along c, a contrast of 20 points by the unrounded values.", "Between 0.5 and 5 eV, a small sphere of it in water absorbs with its most prominent peak at 1.56 eV, where its cross-section for each volume is 70 μm² per μm³ and ε is −3.5 + 1.7i for the polarisation that absorbs most. The sphere's plasmon needs ε₁ near −3.5 and a small ε₂.", "From 0.61 eV to 0.83 eV the crystal is hyperbolic: ε₁ is negative for one polarisation and positive for another, and in both larger in size than ε₂. The loss matters least at 0.72 eV, where ε is −31 + 9.1i along a, −13 + 17i along b and 11 + 8.7i along c. Its lower end is set by the positive ε₁, and just beyond it ε is 7.5 + 7.6i along c. Its upper end is set by the positive ε₁, and just beyond it ε is 13 + 13i along c."]}, "run_times": {"this_property": ["r²SCAN single point with independent-particle optics (22 atoms, 216 k-points, 108-point k-mesh for the optics, 230 bands, k·p interpolation between the k-points): 90 s on 16 vCPUs (Intel Xeon)."]}}